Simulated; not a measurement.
{"material": "monolayer Bi₂Te₃ on NbN(100)", "family": "contacts to monolayer semiconductors", "design": {"channel": "Bi2Te3", "contact": "NbN", "face": null}, "system": "monolayer Bi₂Te₃ on NbN(100)", "channel": "Bi₂Te₃", "contact": "NbN", "contact_structure": "rock salt", "contact_face": "(100)", "method": "One unstrained sheet on a slab of the contact, relaxed in r²SCAN+rVV10 by our DFT code, with 0.1 eV of Gaussian smearing, from a structure that the learned potential PET-MAD had chosen and relaxed. The Fermi level and the electrostatic potential are from r²SCAN+rVV10 single points in our DFT code. The work of separation is from r²SCAN+rVV10 single points on the whole and its two parts, in our DFT code. The free sheet's HSE06 band edges, from our DFT code, with spin–orbit shifts from HSE06 runs with and without the coupling in our DFT code, are placed by the electrostatic potential at the sheet's innermost atoms. The values are the cells' weighted mean. The check against measurements used spin–orbit shifts from r²SCAN+rVV10 in VASP, and wasn't repeated with the shifts that are used here.", "check_against_measurements": {"summary": "Against published spectra of 18 monolayers on clean conductors (such as those of Bruix et al.), hole barriers were 0.20 eV off (root mean square, and 0.64 at worst), and the change from one channel to another 0.13 eV off, while three monolayer transistors' electron barriers (Xing et al. and Liu et al.) were 0.16 to 0.63 eV under the calculated ones. The change from one contact to another is much less sure: in those spectra it was 0.23 eV off, no better than predicting no change (0.20), and in devices, mostly of thicker flakes that were calculated as one sheet, it was 0.34 eV off against 0.42, a gain that rests on one laboratory's series, with only 5 of 14 large calculated changes measured at half their size or more. One more measured contact gave no result, as its relaxation didn't settle. A later comparison, with one spectrum each of MoSSe, WSSe, PtTe₂, phosphorene, arsenene and PbI₂ (such as that of Sakano et al.), was worse: their hole barriers were 0.38 eV off (0.73 for phosphorene), and a change of channel 0.41 eV, against 0.73 for predicting none. Beyond those, only the dichalcogenides of Mo and W, PtSe₂, InSe and GaSe were compared. The other properties, the metallic compounds and most of the other contacts weren't.", "properties": {"electron barrier": {"bar": "missed, with an error of 0.23 eV in a change of contact in spectra, against 0.20 for predicting no change, though it met the bar in devices and, over all the spectra, for a change of channel", "least_change_taken_as_resolved": "0.45 eV"}, "hole barrier": {"bar": "missed, with an error of 0.23 eV in a change of contact in spectra, against 0.20 for predicting no change, though it met the bar in devices and, over all the spectra, for a change of channel", "least_change_taken_as_resolved": "0.45 eV"}}, "failed": {"a barrier's change between two contacts, against spectra": "an error in a change of 0.23 eV, against a bar of 0.40 and 0.20 for predicting no change, though it beat that against devices"}}, "limits": "This is an ideal, clean and static contact to an undoped sheet, unlike a metal that is evaporated straight onto one. The free sheet's edges are moved rigidly, which leaves out the contact's screening of the gap and the mixing of their states. Barriers read from transistors can be far lower. Only pure Fe, Co and Ni have spin, and no charge density wave is looked for, though a contact's free top layer can relax into one. The sheet can shift one thin slab's work function by up to about 0.3 eV.", "caution": "Some of these results are doubtful; see the notes after them.", "definitions": "The electron barrier is the sheet's conduction edge less the Fermi level, and the hole barrier the Fermi level less its valence edge. The spacing is between the two facing planes of atoms. The work of separation parts the two without letting either relax.", "free_sheet": {"structure": "quintuple layer", "lattice_A": [4.372, 4.372], "ionisation_energy_eV": 5.577, "electron_affinity_eV": 5.139}, "values": {"electron_barrier_eV": -1.121, "hole_barrier_eV": 1.559, "work_function_of_slab_underside_eV": 3.213, "vacuum_level_change_on_adding_sheet_eV": 0.889, "rigid_work_of_separation_J_per_m2": 0.957, "spacing_between_outer_planes_A": 2.887}, "cells": [{"contact_thickness": "4 planes", "contact_strains": [0.0319, -0.007], "area_A2": 49.66, "weight": 0.5, "values": {"electron_barrier_eV": -1.103, "hole_barrier_eV": 1.541, "work_function_of_slab_underside_eV": 3.185, "vacuum_level_change_on_adding_sheet_eV": 0.923, "rigid_work_of_separation_J_per_m2": 0.899, "spacing_between_outer_planes_A": 2.899}, "largest_force_eV_per_A": 0.037, "structure_from_learned_potential": {"cell_A": [[4.372, 0.0, 0.0], [-2.186, 11.359, 0.0], [0.0, 0.0, 31.376]], "symbols": ["Bi", "Bi", "Te", "Te", "Te", "Bi", "Bi", "Te", "Te", "Te", "Bi", "Bi", "Te", "Te", "Te", "Nb", "Nb", "Nb", "Nb", "Nb", "N", "N", "N", "N", "N", "Nb", "Nb", "Nb", "Nb", "Nb", "N", "N", "N", "N", "N", "Nb", "Nb", "Nb", "Nb", "Nb", "N", "N", "N", "N", "N", "Nb", "Nb", "Nb", "Nb", "Nb", "N", "N", "N", "N", "N"], "positions_A": [[0.737, 8.292, 22.66], [0.64, 10.826, 18.525], [2.85, 9.542, 20.518], [0.643, 8.41, 16.708], [0.872, 10.81, 24.357], [3.028, 12.074, 22.636], [3.072, 14.587, 18.51], [5.321, 13.372, 20.53], [2.766, 12.014, 16.722], [2.951, 14.61, 24.342], [0.777, 15.877, 22.64], [0.794, 18.414, 18.484], [2.914, 17.131, 20.454], [1.089, 15.893, 16.732], [0.714, 18.393, 24.376], [2.17, 2.214, 13.635], [0.066, 0.135, 13.696], [2.161, 6.827, 13.628], [-0.127, 4.535, 13.686], [0.063, 8.928, 13.694], [2.253, -0.034, 13.837], [2.253, 9.084, 13.832], [2.064, 4.525, 13.808], [-0.022, 2.32, 13.854], [-0.033, 6.738, 13.858], [0.0, 2.272, 11.7], [2.186, 0.0, 11.7], [0.0, 6.815, 11.7], [2.186, 4.544, 11.7], [2.186, 9.087, 11.7], [0.0, 0.0, 11.493], [0.0, 9.087, 11.493], [0.0, 4.544, 11.493], [2.186, 2.272, 11.493], [2.186, 6.815, 11.493], [2.186, 2.272, 9.19], [0.0, 0.0, 9.19], [2.186, 6.815, 9.19], [0.0, 4.544, 9.19], [0.0, 9.087, 9.19], [2.186, 0.0, 9.394], [2.186, 9.087, 9.394], [2.186, 4.544, 9.394], [0.0, 2.272, 9.394], [0.0, 6.815, 9.394], [0.0, 2.272, 7.272], [2.186, 0.0, 7.272], [0.0, 6.815, 7.272], [2.186, 4.544, 7.272], [2.186, 9.087, 7.272], [-2.186, 11.359, 7.0], [0.0, 9.087, 7.0], [0.0, 4.544, 7.0], [2.186, 2.272, 7.0], [2.186, 6.815, 7.0]]}, "structure_after_dft": {"cell_A": [[4.372, 0.0, 0.0], [-2.186, 11.359, 0.0], [0.0, 0.0, 31.376]], "symbols": ["Bi", "Bi", "Te", "Te", "Te", "Bi", "Bi", "Te", "Te", "Te", "Bi", "Bi", "Te", "Te", "Te", "Nb", "Nb", "Nb", "Nb", "Nb", "N", "N", "N", "N", "N", "Nb", "Nb", "Nb", "Nb", "Nb", "N", "N", "N", "N", "N", "Nb", "Nb", "Nb", "Nb", "Nb", "N", "N", "N", "N", "N", "Nb", "Nb", "Nb", "Nb", "Nb", "N", "N", "N", "N", "N"], "positions_A": [[0.814, 8.259, 22.557], [0.758, 10.764, 18.469], [2.927, 9.502, 20.454], [0.774, 8.325, 16.679], [0.91, 10.766, 24.228], [3.1, 12.038, 22.522], [3.093, 14.55, 18.494], [5.333, 13.3, 20.476], [2.9, 12.008, 16.714], [3.053, 14.563, 24.226], [0.839, 15.819, 22.546], [0.936, 18.345, 18.447], [3.026, 17.088, 20.413], [1.108, 15.828, 16.73], [0.754, 18.339, 24.24], [2.152, 2.361, 13.676], [0.047, 0.269, 13.735], [2.14, 6.739, 13.676], [-0.087, 4.545, 13.741], [0.037, 8.823, 13.732], [2.236, 0.01, 13.828], [2.226, 9.081, 13.83], [2.088, 4.552, 13.941], [-0.036, 2.402, 13.966], [-0.054, 6.683, 13.962], [0.0, 2.272, 11.734], [2.186, 0.0, 11.734], [0.0, 6.815, 11.734], [2.186, 4.544, 11.734], [2.186, 9.087, 11.734], [0.0, 0.0, 11.542], [0.0, 9.087, 11.542], [0.0, 4.544, 11.542], [2.186, 2.272, 11.542], [2.186, 6.815, 11.542], [2.186, 2.272, 9.255], [0.0, 0.0, 9.255], [2.186, 6.815, 9.255], [0.0, 4.544, 9.255], [0.0, 9.087, 9.255], [2.186, 0.0, 9.441], [2.186, 9.087, 9.441], [2.186, 4.544, 9.441], [0.0, 2.272, 9.441], [0.0, 6.815, 9.441], [0.0, 2.272, 7.324], [2.186, 0.0, 7.324], [0.0, 6.815, 7.324], [2.186, 4.544, 7.324], [2.186, 9.087, 7.324], [-2.186, 11.359, 6.994], [0.0, 9.087, 6.994], [0.0, 4.544, 6.994], [2.186, 2.272, 6.994], [2.186, 6.815, 6.994]]}}, {"contact_thickness": "5 planes", "contact_strains": [0.0319, -0.007], "area_A2": 49.66, "weight": 0.5, "values": {"electron_barrier_eV": -1.14, "hole_barrier_eV": 1.577, "work_function_of_slab_underside_eV": 3.242, "vacuum_level_change_on_adding_sheet_eV": 0.854, "rigid_work_of_separation_J_per_m2": 1.016, "spacing_between_outer_planes_A": 2.876}, "largest_force_eV_per_A": 0.029, "structure_from_learned_potential": {"cell_A": [[4.372, 0.0, 0.0], [-2.186, 11.359, 0.0], [0.0, 0.0, 33.548]], "symbols": ["Bi", "Bi", "Te", "Te", "Te", "Bi", "Bi", "Te", "Te", "Te", "Bi", "Bi", "Te", "Te", "Te", "Nb", "Nb", "Nb", "Nb", "Nb", "N", "N", "N", "N", "N", "Nb", "Nb", "Nb", "Nb", "Nb", "N", "N", "N", "N", "N", "Nb", "Nb", "Nb", "Nb", "Nb", "N", "N", "N", "N", "N", "Nb", "Nb", "Nb", "Nb", "Nb", "N", "N", "N", "N", "N", "Nb", "Nb", "Nb", "Nb", "Nb", "N", "N", "N", "N", "N"], "positions_A": [[2.918, 6.013, 24.833], [2.832, 8.544, 20.709], [5.028, 7.26, 22.685], [2.84, 6.126, 18.873], [3.048, 8.533, 26.532], [5.204, 9.796, 24.812], [5.246, 12.311, 20.679], [7.504, 11.094, 22.691], [4.943, 9.738, 18.891], [5.133, 12.33, 26.517], [2.96, 13.597, 24.814], [2.993, 16.129, 20.661], [5.101, 14.851, 22.626], [3.278, 13.62, 18.879], [2.892, 16.112, 26.548], [2.065, 2.244, 15.89], [-0.001, -0.08, 15.832], [2.246, 6.624, 15.892], [-0.021, 4.622, 15.829], [0.061, 9.269, 15.897], [2.177, 0.062, 15.998], [2.242, 9.067, 15.976], [2.16, 4.459, 15.995], [-0.099, 2.264, 15.937], [0.058, 6.829, 15.977], [0.0, 2.272, 13.762], [2.186, 0.0, 13.762], [0.0, 6.815, 13.762], [2.186, 4.544, 13.762], [2.186, 9.087, 13.762], [0.0, 0.0, 13.829], [0.0, 9.087, 13.829], [0.0, 4.544, 13.829], [2.186, 2.272, 13.829], [2.186, 6.815, 13.829], [2.186, 2.272, 11.694], [0.0, 0.0, 11.694], [2.186, 6.815, 11.694], [0.0, 4.544, 11.694], [0.0, 9.087, 11.694], [2.186, 0.0, 11.471], [2.186, 9.087, 11.471], [2.186, 4.544, 11.471], [0.0, 2.272, 11.471], [0.0, 6.815, 11.471], [0.0, 2.272, 9.195], [2.186, 0.0, 9.195], [0.0, 6.815, 9.195], [2.186, 4.544, 9.195], [2.186, 9.087, 9.195], [-2.186, 11.359, 9.43], [0.0, 9.087, 9.43], [0.0, 4.544, 9.43], [2.186, 2.272, 9.43], [2.186, 6.815, 9.43], [2.186, 2.272, 7.286], [0.0, 0.0, 7.286], [2.186, 6.815, 7.286], [0.0, 4.544, 7.286], [0.0, 9.087, 7.286], [0.0, 11.359, 7.0], [2.186, 9.087, 7.0], [2.186, 4.544, 7.0], [0.0, 2.272, 7.0], [0.0, 6.815, 7.0]]}, "structure_after_dft": {"cell_A": [[4.372, 0.0, 0.0], [-2.186, 11.359, 0.0], [0.0, 0.0, 33.548]], "symbols": ["Bi", "Bi", "Te", "Te", "Te", "Bi", "Bi", "Te", "Te", "Te", "Bi", "Bi", "Te", "Te", "Te", "Nb", "Nb", "Nb", "Nb", "Nb", "N", "N", "N", "N", "N", "Nb", "Nb", "Nb", "Nb", "Nb", "N", "N", "N", "N", "N", "Nb", "Nb", "Nb", "Nb", "Nb", "N", "N", "N", "N", "N", "Nb", "Nb", "Nb", "Nb", "Nb", "N", "N", "N", "N", "N", "Nb", "Nb", "Nb", "Nb", "Nb", "N", "N", "N", "N", "N"], "positions_A": [[3.285, 5.895, 24.719], [3.256, 8.418, 20.666], [5.401, 7.147, 22.611], [3.246, 5.933, 18.817], [3.36, 8.41, 26.382], [5.554, 9.685, 24.684], [5.526, 12.206, 20.622], [7.772, 10.945, 22.607], [5.376, 9.68, 18.869], [5.527, 12.202, 26.382], [3.299, 13.464, 24.699], [3.408, 15.998, 20.62], [5.502, 14.728, 22.578], [3.53, 13.506, 18.869], [3.222, 15.975, 26.401], [2.17, 2.171, 15.943], [-0.134, -0.11, 15.889], [2.295, 6.7, 15.927], [-0.102, 4.738, 15.909], [0.145, 9.286, 15.949], [2.066, 0.069, 16.102], [2.31, 9.004, 16.003], [2.105, 4.449, 16.03], [-0.078, 2.263, 15.992], [0.111, 6.935, 16.019], [0.0, 2.272, 13.823], [2.186, 0.0, 13.823], [0.0, 6.815, 13.823], [2.186, 4.544, 13.823], [2.186, 9.087, 13.823], [0.0, 0.0, 13.864], [0.0, 9.087, 13.864], [0.0, 4.544, 13.864], [2.186, 2.272, 13.864], [2.186, 6.815, 13.864], [2.186, 2.272, 11.728], [0.0, 0.0, 11.728], [2.186, 6.815, 11.728], [0.0, 4.544, 11.728], [0.0, 9.087, 11.728], [2.186, 0.0, 11.543], [2.186, 9.087, 11.543], [2.186, 4.544, 11.543], [0.0, 2.272, 11.543], [0.0, 6.815, 11.543], [0.0, 2.272, 9.307], [2.186, 0.0, 9.307], [0.0, 6.815, 9.307], [2.186, 4.544, 9.307], [2.186, 9.087, 9.307], [-2.186, 11.359, 9.489], [0.0, 9.087, 9.489], [0.0, 4.544, 9.489], [2.186, 2.272, 9.489], [2.186, 6.815, 9.489], [2.186, 2.272, 7.372], [0.0, 0.0, 7.372], [2.186, 6.815, 7.372], [0.0, 4.544, 7.372], [0.0, 9.087, 7.372], [0.0, 11.359, 7.032], [2.186, 9.087, 7.032], [2.186, 4.544, 7.032], [0.0, 2.272, 7.032], [0.0, 6.815, 7.032]]}}], "notes_on_the_results": {"notes": ["in the slab's own method the sheet's conduction edge lies at −0.33 eV from the Fermi level, so with 0.1 eV of smearing electrons enter that band and hold the Fermi level there; the electron barrier uses HSE06's edge with its spin–orbit shift, which lies at −0.79 eV from that one", "a negative electron barrier means that there is none, and its size is overstated, by up to 0.79 eV, since in the slab's own method, which has no spin–orbit coupling, that band begins to fill so much later", "some of the sheet's atoms lie about a bond's length from the contact's, so mixed states may lie in its gap"]}, "run_times": ["starting structure from the learned potential PET-MAD, 2 runs (55 to 65 atoms): 28 to 33 s each on 16 vCPUs (Intel Xeon).", "r²SCAN+rVV10 relaxation in our DFT code, 2 runs (55 to 65 atoms): 328 to 1,202 s each on 16 vCPUs (AMD EPYC, Intel Xeon).", "r²SCAN+rVV10 single point in our DFT code, 2 runs (55 to 65 atoms): 101 to 189 s each on 16 vCPUs (AMD EPYC).", "r²SCAN+rVV10 single points on the whole and its two parts in our DFT code, 2 runs (55 to 65 atoms): 116 to 237 s each on 16 vCPUs (AMD EPYC, Intel Xeon).", "HSE06 run on the free sheet of Bi₂Te₃ for its spin–orbit shifts, without the coupling, started from r²SCAN, in our DFT code (5 atoms): 61 s on 16 vCPUs (Intel Xeon).", "HSE06 run on the free sheet of Bi₂Te₃ for its spin–orbit shifts, with the coupling, started from r²SCAN, in our DFT code (5 atoms): 1,877 s on 16 vCPUs (Intel Xeon)."]}